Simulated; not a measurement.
{"formula": "CuGaO2", "space_group": "R-3m", "property": "point defect", "of": {"defect": "Si on Ga's site"}, "method": {"name": "HSE06 supercell at one k-point, with the atoms held where r²SCAN left them after a search in PBEsol, and corrected for its size", "program": "VASP 6.6.1, with our DFT code for the band gap and the permittivities, and pydefect 0.10.1 for the correction", "known_error": "Twenty donors' levels were 0.13 eV from measured ones on average, but the eight deeper than 0.1 eV were 0.3 off and the worst 1.2."}, "notes": ["Charges from +1 to −1 were calculated, in a supercell of 80 atoms whose images lie 10.3 Å apart. There, at one mean-value k-point, away from Γ, VASP relaxed seven defect structures with PBEsol, and then, with r²SCAN, the best at each charge that the defect held. A relaxation stops, often at its first step in the second functional, once it is predicted to gain under 4 meV more in the first or 8 meV in the second, and that gain is counted. One that runs out of steps may have up to 50 meV left. The size correction (after Kumagai and Oba) uses a static permittivity of 6.9 to 11.3 by axis.", "Only the nearest neighbours are listed, so longer bonds may be left out.", "The remaining notes are on the crystal's structure and ground state.", "r²SCAN puts Cu's and Ag's filled d levels too high, so such a compound's gap is typically 0.8 to 1.5 eV too narrow, and can close."], "caution": "Some of these results are doubtful; see the notes after them.", "structure": {"cell": {"a": 2.966, "c": 17.149}, "sites": [["Cu", "3a", 0, 0, 0], ["Ga", "3b", 0, 0, 0.5], ["O", "6c", 0, 0, 0.1079]], "relaxed_in": "r²SCAN", "starting_structure": "a calculated one from the Materials Project"}, "values": {"host_band_gap_eV": 2.45, "stable_charges": [1, 0], "further_charges_may_be_stable": true, "transition_levels": [{"charges": "+1/0", "above_valence_band_eV": 2.38, "below_conduction_band_eV": 0.07, "kind": "shallow donor"}]}, "ground_state": {"method": "r²SCAN", "program": "our DFT code", "energy_above_hull_meV_per_atom": 0, "magnetic_order": "none"}, "notes_on_the_results": {"notes": ["VASP then ran HSE06 on two of the defect's structures and on the perfect cell, with the atoms held. Those are the states that were stable in r²SCAN or might become so, and the hybrid hasn't tested any other charge. The valence-band top is the perfect cell's highest level, moved by r²SCAN's step from its k-point to the true top, and the gap of 2.5 eV is HSE06's by our DFT code.", "As the Fermi level rises through the gap, the defect's charge goes from +1 to 0. (+1/0) is shallow: no deeper state of its electron was found, and a hydrogen-like model with a calculated band mass of 0.49 free-electron masses binds it by roughly 0.072 eV. No negative state was found to be stable in the gap.", "Counting from the valence-band top, the study from r²SCAN's energies, in the same gap, has (+1/0) shallow, about 0.072 eV from the conduction-band bottom by a hydrogen-like model.", "At a charge of +1, it has 6 O at 1.81 Å, where Ga had 6 O at 1.99 Å.", "In HSE06 some of the charge is in a band at a charge of 0, so that state is left out.", "At a charge of −1 the extra electrons spread widely from each of the search's usual starting structures that settled in PBEsol, whose conduction band lies too low. So three distorted starting structures were relaxed again at a k-point where that band lies 0.82 eV higher. None gave a settled structure with those electrons localised in the gap. A DX centre isn't ruled out.", "These further numbers aren't settled. A state at a charge of 0 isn't counted, since some of the charge is in a band. If it is counted, then by HSE06's own states, at +1 and 0, (+1/0) lies 0.10 eV inside the conduction band. The energy of so spread an electron depends on the cell. At its one k-point, the perfect crystal's lowest empty level lies 0.50 eV above the conduction-band bottom, and the electron gains up to 0.15 eV by exchange with itself.", "A shallow level's depth isn't the hybrid's own, since the model takes its mass and permittivity from the study in r²SCAN. HSE06 often makes so wide a gap too narrow, by a few tenths of an eV or, in the widest, by over 2 eV, so levels may lie further from one edge or both than is given, and one just inside the true gap may be missed."]}, "run_times": {"this_property": ["Our DFT code, r²SCAN single point (4 atoms, 256 k-points): 2 s on 4 vCPUs (AMD EPYC).", "Our DFT code, HSE06 single point with band energies (4 atoms, 432 k-points, bands at 2 k-points): 19 s on 16 vCPUs (AMD EPYC).", "Our DFT code, r²SCAN single point with band energies (4 atoms, 400 k-points, bands at 4 k-points): 3 s on 4 vCPUs (AMD EPYC).", "Our DFT code, r²SCAN DFPT Γ-point phonons, permittivity and Born charges with their ground state (4 atoms, 432 k-points, further k-points of its own for the field's response): 21 s on 4 vCPUs (AMD EPYC).", "pydefect, finite-size charge corrections, 7 runs: 2 to 3 s each on 4 vCPUs, summing to 17 s.", "Its runs, timed or not, include those on the perfect crystal, and the semilocal search for the defect's structures."]}}